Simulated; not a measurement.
{"formula": "Gd2GeI2", "space_group": "P-3m1", "property": "phonon spectrum", "method": {"name": "harmonic phonons by finite displacements in r²SCAN+rVV10", "program": "The DFT code for the forces and phonopy 4.13 for the dynamical matrices, with our own scripts for the force constants, their interpolation and the sums", "known_error": "In our tests of r²SCAN on magnetic insulators, mostly with a U, the highest optical frequency at Γ, without any longitudinal shift, was typically 1% from the measured one and at worst 35% (17 crystals), and the entropy, which lacks the spins' part, up to 22% too low (4). Those tests had phonopy's usual interpolation, and not this one, which hasn't been tested against measurement. It's least sure for the softest sound waves, which it can make too stiff or too soft, and so for the displacements, above all in layers, chains or molecules."}, "notes": ["The force constants are from frozen waves at 6 distinct wavevectors, on a superlattice that is at least 8 Å across.", "Its magnetic state has less symmetry than its space group, as has any distortion that comes with it, which can split modes, and where it makes two kinds of one named point, the softer is listed.", "The sums over the modes are given whether or not the crystal survives to each temperature, and leave out anharmonicity, thermal expansion and the spins' part.", "An instability between the calculated wavevectors could be missed, as could a weak one to a uniform strain.", "The Debye temperature is that of a Debye spectrum with the same mean frequency, and can lie far from the usual one, which rests on the sound waves.", "The values leave out spin–orbit coupling.", "The remaining notes are on the crystal's structure and ground state.", "r²SCAN+rVV10 can choose the wrong magnetic order, or give one to a crystal that really has none."], "caution": "Some of these results are doubtful; see the notes after them.", "values": {"has_imaginary_modes": false, "highest_frequency_cm-1": 206, "optical_frequencies_at_gamma_cm-1": [56, 56, 79, 79, 83, 99, 99, 120, 150, 152, 161, 196], "frequencies_at_zone_boundary_cm-1": {"A": [12, 12, 25, 54, 54, 75, 80, 80, 98, 99, 127, 150, 152, 160, 206], "L": [59, 65, 67, 75, 77, 89, 89, 97, 111, 112, 116, 147, 151, 163, 189], "M": [61, 63, 65, 78, 81, 85, 90, 96, 111, 111, 118, 145, 151, 163, 189]}, "dispersion_cm-1": {"(ζ, 0, 0)": {"ζ = 0": [0, 0, 0, 56, 56, 79, 79, 83, 99, 99, 120, 150, 152, 161, 196], "ζ = 1/8*": [18, 29, 43, 58, 65, 73, 81, 94, 97, 98, 122, 148, 152, 163, 193], "ζ = 1/4*": [41, 50, 62, 69, 72, 77, 85, 96, 97, 112, 124, 138, 153, 172, 183], "ζ = 3/8*": [59, 60, 64, 71, 79, 86, 90, 95, 104, 115, 123, 139, 153, 168, 184], "ζ = 1/2": [61, 63, 65, 78, 81, 85, 90, 96, 111, 111, 118, 145, 151, 163, 189]}, "(ζ, ζ, 0)": {"ζ = 0": [0, 0, 0, 56, 56, 79, 79, 83, 99, 99, 120, 150, 152, 161, 196], "ζ = 1/6*": [47, 59, 66, 69, 76, 76, 89, 97, 98, 117, 124, 132, 156, 174, 178], "ζ = 1/4*": [65, 66, 73, 77, 78, 80, 95, 104, 105, 116, 120, 129, 161, 167, 179], "ζ = 1/3*": [69, 69, 77, 78, 78, 84, 96, 106, 106, 120, 120, 122, 160, 173, 174], "ζ = 1/2": [61, 63, 65, 78, 81, 85, 90, 96, 111, 111, 118, 145, 151, 163, 189]}, "(0, 0, ζ)": {"ζ = 0": [0, 0, 0, 56, 56, 79, 79, 83, 99, 99, 120, 150, 152, 161, 196], "ζ = 1/8*": [5, 5, 9, 56, 56, 79, 80, 81, 99, 99, 122, 150, 152, 161, 197], "ζ = 1/4*": [8, 8, 17, 55, 55, 79, 80, 80, 98, 99, 124, 150, 152, 160, 201], "ζ = 3/8*": [11, 11, 23, 54, 54, 76, 80, 80, 98, 99, 126, 150, 152, 160, 205], "ζ = 1/2": [12, 12, 25, 54, 54, 75, 80, 80, 98, 99, 127, 150, 152, 160, 206]}}, "density_of_states": {"bin_width_cm-1": 20, "percent_of_modes": [0, 2, 6, 26, 20, 13, 10, 7, 10, 5, 0]}, "mean_frequency_cm-1": 105, "mean_frequency_by_element_cm-1": {"Gd": 102, "Ge": 156, "I": 82}, "debye_temperature_of_the_mean_frequency_K": 201, "widest_gap_cm-1": 0, "zero_point_energy_meV_per_atom": 19.4, "vibrational_free_energy_meV_per_atom": {"50 K": 18, "100 K": 11, "200 K": -18, "298 K": -58, "600 K": -227, "1000 K": -510}, "vibrational_entropy_J_per_K_mol_atoms": {"50 K": 7.4, "100 K": 19.2, "200 K": 34.7, "298 K": 44.3, "600 K": 61.5, "1000 K": 74.2}, "isochoric_heat_capacity_J_per_K_mol_atoms": {"50 K": 12.9, "100 K": 20.4, "200 K": 23.7, "298 K": 24.3, "600 K": 24.8, "1000 K": 24.9}, "isochoric_specific_heat_at_298_K_J_per_g_K": 0.19, "mean_on_site_force_constant_N_per_m": {"Gd": 106, "Ge": 109, "I": 54}, "rms_displacement_along_one_axis_at_298_K_Å": {"Gd": 0.091, "Ge": 0.088, "I": 0.111}, "rms_displacement_along_one_axis_at_0_K_Å": {"Gd": 0.035, "Ge": 0.041, "I": 0.042}, "rms_displacement_by_axis_at_298_K_Å": {"Gd": {"c": 0.101, "perpendicular to c": 0.086}, "Ge": {"c": 0.099, "perpendicular to c": 0.082}, "I": {"c": 0.108, "perpendicular to c": 0.113}}}, "structure": {"cell": {"a": 4.253, "c": 10.645}, "sites": [["Gd", "2d", "1/3", "2/3", 0.1484], ["Ge", "1a", 0, 0, 0], ["I", "2d", "1/3", "2/3", 0.6627]], "relaxed_in": "r²SCAN+rVV10", "starting_structure": "a calculated one from the Open Quantum Materials Database"}, "ground_state": {"method": "r²SCAN+rVV10", "program": "dft", "energy_above_hull_meV_per_atom": 0, "magnetic_order": "antiferromagnetic"}, "notes_on_the_results": {"notes": ["For the interpolation, each force constant is shared among its pair's periodic images, with weights that fall as the seventh power of their distance, and the shares are then adjusted to meet Born and Huang's conditions of rotational invariance and zero stress. That leaves the modes at the superlattice's own wavevectors as they were calculated.", "No Born charges could be had, so the LO–TO splitting is left out near Γ, and the top of each band of modes may be too low. So may the highest frequency, and any gap between the bands may be too wide or not be real.", "The zone's boundary is listed only where a wave doubles the cell. The softest mode there has 51% of its kinetic energy on Gd, 37% on I and 12% on Ge, and moves the atoms mostly perpendicular to c.", "The spectrum has no gap wider than 6 cm⁻¹.", "The displacements are rough, since they rest on long waves that slide layers, chains or molecules past one another.", "The forces are those of its calculated antiferromagnetic order at 0 K.", "The dispersion's lines are in the reciprocal axes of the conventional cell, and run from Γ up to the wave that doubles the primitive cell. A point with * is interpolated, which is least sure for the lowest branches, and can make a real mode imaginary, or an imaginary one real. On a superlattice under 10 Å across, a low mode with * can be off by half or more, as one was in our test of HfVGe. The moments make some equivalent directions unlike. Each line is only one of those, and its indices don't say which. Without the LO–TO splitting, its longitudinal modes may be too low at ζ = 0, and any interpolated point is less sure.", "The remaining notes are on the crystal's structure and ground state.", "In r²SCAN+rVV10, a gap as narrow as this crystal's is often half the real one, or less."]}, "run_times": {"this_property": ["r²SCAN+rVV10 single point, 49 runs (spin-polarised): from 29 s (10 atoms, 168 k-points) to 5.1 min (20 atoms, 84 k-points) on 16 vCPUs (Intel Xeon), summing to 1.8 h.", "PBEsol single point, 2 runs (10 atoms, spin-polarised): 11 s (30 k-points) and 36 s (128 k-points) on 4 vCPUs (Intel Xeon).", "PBEsol relaxation, 2 runs (10 atoms, spin-polarised): 13 s (120 k-points, 2 steps) and 15 s (60 k-points, 6 steps) on 16 vCPUs (Intel Xeon).", "PBEsol single point with band energies, 5 runs (10 atoms, 120 k-points, spin-polarised): from 10 s (bands at 15 k-points) to 33 s (bands at 128 k-points) on 16 vCPUs (Intel Xeon), summing to 1.7 min.", "PBEsol single point with band energies (10 atoms, 120 k-points, bands at 8 k-points, spin-polarised): 31 s on 4 vCPUs (Intel Xeon).", "phonopy, phonon spectrum and thermal properties from given force constants (5 atoms): 1 s on 4 vCPUs (AMD EPYC).", "phonopy, phonon spectrum and thermal properties from given force constants (5 atoms): 1 s on 1 vCPU (Intel Xeon).", "phonopy, phonon density of states from given force constants (5 atoms): 1 s on 1 vCPU (Intel Xeon).", "phonopy, phonon dispersion from given force constants (5 atoms): 1 s on 1 vCPU (Intel Xeon).", "Together these used 29 vCPU-hours."]}}